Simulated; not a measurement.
{"formula": "Ni3Ir", "space_group": "I4/mmm", "property": "electric field gradients and quadrupole couplings", "method": {"name": "r²SCAN", "program": "our DFT code", "known_error": "These runs use our DFT code's usual PAW data, as the ground state did."}, "notes": ["The gradients are for atoms at rest. Vzz is the tensor's principal value of largest size. A coupling is the size of eQVzz/h, for the isotope's tabulated quadrupole moment Q (Stone, IAEA, INDC(NDS)-0833, 2021). A site's number counts its element's sites in the structure's order.", "Spin–orbit coupling is left out, which can move the gradients at and beside Ir. In our tests it moved some heavy elements' by next to nothing, and Bi's in Bi₂Se₃ by over half.", "The gradients are those of the magnetic state, whose order, uneven filling of the orbitals or slight distortion can give a site a gradient or an asymmetry that the structure's symmetry forbids. Where it makes a site's atoms differ, the largest is given. An NQR line leaves out the hyperfine field of that order, which would split it.", "The remaining notes are on the crystal's structure and ground state.", "The magnetic orders were compared without spin–orbit coupling, which is strong on Ir, and can change which is lowest.", "r²SCAN can give a metal moments that are too large, or that the real one lacks, and can choose the wrong order."], "caution": "Some of these results are doubtful; see the notes after them.", "values": {"sites": {"Ni1": {"Vzz_1e21_V_per_m2": 1.02, "asymmetry": 0.0, "isotope": "61Ni", "quadrupole_coupling_size_MHz": 3.99, "highest_NQR_line_MHz": 2.0}, "Ni2": {"Vzz_1e21_V_per_m2": -1.98, "asymmetry": 0.0, "isotope": "61Ni", "quadrupole_coupling_size_MHz": 7.74, "highest_NQR_line_MHz": 3.87}, "Ir": {"Vzz_1e21_V_per_m2": -2.99, "asymmetry": 0.0, "Vzz_axis": "along c", "isotope": "191Ir", "quadrupole_coupling_size_MHz": 59.0, "highest_NQR_line_MHz": 29.5}}}, "structure": {"cell": {"a": 3.579, "c": 7.241}, "sites": [["Ni", "2a", 0, 0, 0], ["Ni", "4d", 0, 0.5, 0.25], ["Ir", "2b", 0, 0, 0.5]], "relaxed_in": "r²SCAN", "starting_structure": "a calculated one from the Alexandria database"}, "ground_state": {"method": "r²SCAN", "program": "our DFT code", "energy_above_hull_meV_per_atom": 24, "magnetic_order": "ferromagnetic"}, "notes_on_the_results": {"notes": ["By Löwdin's projections in our DFT code, Ir's d orbitals hold 8.11 electrons, and dxy + dx²−y² − (dxz + dyz)/2 − dz² is −0.03, with z along the axis of Vzz. These counts move charge from anions to cations, so they compare only between sites with like neighbours, and to about 0.03 electron. A positive imbalance makes Vzz more positive, but uneven p orbitals, which aren't counted, often outweigh it.", "The gradient at Ir is less sure than the known error says.", "The gradient at Ni1 and Ni2 is less sure than the known error says. In our repeats of gradients over 0.3 × 10²¹ V/m² that passed our other checks, our DFT code's and VASP's sizes differed by over a quarter at 17 of 48 sites of Ni, against 4% of the sites of most other elements.", "At Ni1 and Ni2, a coarser mesh of k-points may change the gradient by up to a quarter, or by 0.04 × 10²¹ V/m² where it is small.", "The remaining notes are on the crystal's structure and ground state.", "Another structure of this formula, one from Alexandria in space group Pnma, lies 9 meV per atom below the crystal."]}, "run_times": {"this_property": ["Our DFT code, r²SCAN single point with electric field gradients (4 atoms, 21,296 k-points, spin-polarised): 95 s on 16 vCPUs (Intel Xeon).", "Our DFT code, r²SCAN single point with electric field gradients on a coarser k-mesh as a check (4 atoms, 8,192 k-points, spin-polarised): 2.1 min on 4 vCPUs (Intel Xeon).", "Our DFT code, r²SCAN single point (4 atoms, 4,800 k-points, spin-polarised): 84 s on 4 vCPUs (AMD EPYC).", "Together these used 39 vCPU-minutes."]}}